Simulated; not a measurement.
{"formula": "La5SnSi2", "space_group": "I4/mcm", "property": "Bader charges", "method": {"name": "r²SCAN, with Bader's analysis of the density", "program": "our DFT code", "known_error": "In our tests on over 100 crystals, our DFT code's and VASP's mean charges of an element differed by 0.01 e in the median, and by about 0.3 e at most, in perchlorates, where our DFT code's match a calculation with all the electrons."}, "notes": ["Sites are numbered by element in the order of the structure's list, and are given only where an element's atoms differ by 0.05 e or more.", "A Bader charge is not an oxidation state: in a salt it's usually smaller, and in an alloy it also counts how the atoms share the space.", "Our own script averages the atoms' charges, and gives any maximum of the density on a bond between two like atoms of a non-metal or metalloid to those atoms.", "Electrons between the atoms, as in an electride, count as an atom's unless the density has a maximum there.", "The values leave out spin–orbit coupling.", "The remaining notes are on the crystal's structure and ground state.", "r²SCAN can give a metal moments that are too large, or that the real one lacks, and can choose the wrong order."], "values": {"mean_charges_e": {"La": 1.08, "Sn": -2.03, "Si": -1.67}, "charges_of_unlike_sites_e": {"La1": 1.02, "La2": 1.09}, "mean_basin_volumes_Å3": {"La": 27.9, "Sn": 43.2, "Si": 30.4}}, "structure": {"cell": {"a": 8.139, "c": 14.703}, "sites": [["La", "4c", 0, 0, 0], ["La", "16l", 0.1757, 0.6757, 0.1402], ["Sn", "4a", 0, 0, 0.25], ["Si", "8h", 0.3877, 0.8877, 0]], "relaxed_in": "r²SCAN", "starting_structure": "a calculated one from the Alexandria database"}, "ground_state": {"method": "r²SCAN", "program": "our DFT code", "energy_above_hull_meV_per_atom": 0, "magnetic_order": "ferromagnetic"}, "run_times": {"this_property": ["Our DFT code, r²SCAN single point with Bader charges (16 atoms, 200 k-points, spin-polarised): 48 s on 16 vCPUs (AMD EPYC)."]}}